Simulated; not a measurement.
{"formula": "Cs3Rb3VI8", "space_group": "R-3m", "property": "electric field gradients and quadrupole couplings", "method": {"name": "r²SCAN+U+rVV10 (U = 1 eV on V)", "program": "dft", "known_error": "In our tests on 74 crystals, none a known magnet or with a U, 83 quadrupole couplings lay typically 10% from the measured ones, but small ones can be far off, and in four salts with nearly degenerate d orbitals Fe's Mössbauer splittings were mostly 1.6 to 3 times too large."}, "notes": ["The gradients are for atoms at rest. Vzz is the tensor's principal value of largest size. A coupling is the size of eQVzz/h, for the isotope's tabulated quadrupole moment Q (Stone, IAEA, INDC(NDS)-0833, 2021). A site's number counts its element's sites in the structure's order.", "Spin–orbit coupling is left out, which can move the gradients at and beside I. In our tests it moved some heavy elements' by next to nothing, and Bi's in Bi₂Se₃ by over half.", "The gradients are those of the magnetic state, whose order, uneven filling of the orbitals or slight distortion can give a site a gradient or an asymmetry that the structure's symmetry forbids. Where it makes a site's atoms differ, the largest is given. An NQR line leaves out the hyperfine field of that order, which would split it.", "The remaining notes are on the crystal's structure and ground state.", "In our tests on five chlorides and bromides, the gap in r²SCAN with a U was up to 1.5 eV too narrow.", "r²SCAN+U+rVV10 can choose the wrong magnetic order, or give one to a crystal that really has none."], "caution": "Some of these results are doubtful; see the notes after them.", "values": {"sites": {"Cs": {"Vzz_1e21_V_per_m2": 5.7, "asymmetry": 0.95, "isotope": "133Cs", "quadrupole_coupling_size_MHz": 0.473, "highest_NQR_line_MHz": 0.091}, "Rb": {"Vzz_1e21_V_per_m2": 2.88, "asymmetry": 0.49, "isotope": "87Rb", "quadrupole_coupling_size_MHz": 9.3, "highest_NQR_line_MHz": 4.84}, "V": {"Vzz_1e21_V_per_m2": 0.024, "asymmetry": 0.0, "isotope": "51V", "quadrupole_coupling_size_MHz": 0.03, "highest_NQR_line_MHz": 0.006}, "I1": {"Vzz_1e21_V_per_m2": 1.2, "asymmetry": 0.0, "Vzz_axis": "along c", "isotope": "127I", "quadrupole_coupling_size_MHz": 19.9, "highest_NQR_line_MHz": 5.98}, "I2": {"Vzz_1e21_V_per_m2": 17.7, "asymmetry": 0.06, "Vzz_axis": "towards a neighbouring V", "isotope": "127I", "quadrupole_coupling_size_MHz": 294, "highest_NQR_line_MHz": 88.1}}}, "structure": {"cell": {"a": 10.235, "c": 26.214}, "sites": [["Cs", "9d", 0.5, 0, 0.5], ["Rb", "9e", 0.5, 0, 0], ["V", "3a", 0, 0, 0], ["I", "6c", 0, 0, 0.2553], ["I", "18h", 0.1361, 0.8639, 0.0644]], "relaxed_in": "r²SCAN+U+rVV10 (U = 1 eV on V)", "starting_structure": "a calculated one from the Alexandria database"}, "ground_state": {"method": "r²SCAN+U+rVV10", "program": "dft", "energy_above_hull_meV_per_atom": 67, "magnetic_order": "ferromagnetic", "kind_of_order_is_decided_in_this_method": false}, "notes_on_the_results": {"notes": ["By Löwdin's projections, I1's p orbital along the axis of Vzz holds 1.85 electrons, and the two across it 1.86 each on average; I2's p orbital along the axis of Vzz holds 1.80 electrons, and the two across it 1.88 each on average. These counts move charge from anions to cations, so they compare only between sites with like neighbours, and to about 0.03 electron. In our tests an imbalance of under 0.2 electron followed the gradient poorly.", "Where the asymmetry is near 1, Vzz's sign and axis say little.", "The remaining notes are on the crystal's structure and ground state.", "The magnetic order is undecided, since the lowest states are too close to rank with confidence. The spins lie 10.2 Å or more apart and hardly couple, so they would be paramagnetic at all but the lowest temperatures.", "The gap depends on the order: in r²SCAN+U+rVV10 and on the same k-points, another state, with opposed spins and no net moment, has a gap that is 0.05 eV wider."]}, "run_times": {"this_property": ["r²SCAN+U+rVV10 single point with electric field gradients (15 atoms, 4×4×4 k-mesh, spin-polarised): 81 s on 16 vCPUs (Intel Xeon).", "r²SCAN+U+rVV10 single point (15 atoms, 4×4×4 k-mesh, spin-polarised): 30 s on 16 vCPUs (AMD EPYC).", "Together these used 30 vCPU-minutes."]}}